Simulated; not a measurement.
{"material": "amorphous SiO₂/largely crystalline HfO₂ with an oxide layer of Gd, at 10.9×10¹⁴ cations/cm²", "family": "thinner and thicker dipole layers between amorphous silica and largely crystalline hafnia", "design": {"dopant": "Gd", "codopant": null, "share": 50, "cations": 12}, "added_cations_1e14_per_cm2": {"Gd": 10.88}, "method": "Learned potentials made this structure. NEP89 quenched the two films, and PET-MAD relaxed them, and then, with every mass set to 25 u, melted the middle of the stack at 5000 K, held it at 3200 K for 4.5 ps, cooled it to 1400 K in 9 ps and then to 100 K, and relaxed it. r²SCAN in VASP at 420 eV (PAW, Γ point, dipole correction) then relaxed it for up to 12 steps, towards 0.12 eV/Å. Atoms tagged 0 stayed where the potentials put them, and those tagged 2 moved as one body. A threshold shift is the vacuum step of a blank, which is the same stack with a layer of HfO₂, less this stack's. The learned potential is poor for open 4f shells, so it melted Y in place of Gd, and only the DFT relaxation tells the two apart. There Gd is trivalent, with its 4f electrons held in the core, so their levels are left out of the gap. Our DFT code has no PAW file of Eu, Gd or Yb with 4f in the core, so VASP calculated these cells. The undoped ones are our DFT code's. The blank's layer has as many cations as this one. What HSE06 adds to the blank is taken from a blank with eight. No cell was tested for whether bonds still join the silica to the hafnia.", "check_against_measurements": "At this dose the method failed its check. With La, Al and Y, mean shifts from the blank were 0.37 V off, where predicting no shift gives 0.29, though the three came out in the measured order. From the stack with no layer, which wasn't the check's zero, they were 0.20 V off. The measured values were interpolated or scaled from other doses, and the other elements and quantities are unchecked at this one. Measured with Gd alone, in other stacks: about −0.35 V from a cap of unknown dose, though +0.11 V without the gate's silicon overlayer (Caraveo-Frescas et al., Applied Physics Letters, 2012).", "limits": "There is no silicon channel, gate metal or fixed charge, and the layer was put at the interface by hand. The potentials have no explicit long-range electrostatics. PET-MAD's energies favour large dipoles more than r²SCAN's do, so it probably exaggerates differences between layers. The slab's free faces can set its gap. The melt's height is fixed by an assumed volume for each oxide, which the added thickness mostly repeats.", "note": "This is one small glass. Its step scatters from glass to glass by 0.6 to 1.2 V, depending on the layer, so only the mean of many is a prediction. A state's shares are of its weight inside VASP's PAW spheres, and another division would give other shares.", "zero_of_the_shifts": "The blank only adds HfO₂ to HfO₂, which should shift nothing, yet its vacuum step lies 0.41 ± 0.05 V from that of the stack with no layer, for an unknown cause. So the zero of these shifts is unsure by about that much, and those from the blank were mostly more negative than the measured ones.", "threshold_shift_of_all_cells_V": {"mean": -0.701, "standard_error": 0.078, "cells": 128, "mean_from_the_stack_with_no_layer": -0.291}, "r2SCAN": {"vacuum_step_hafnia_less_silica_eV": -1.621, "slab_gap_eV": 4.01, "highest_filled_state_shares": {"O": 0.9, "Si": 0.0, "Hf": 0.04, "Gd": 0.06}, "lowest_empty_state_shares": {"O": 0.17, "Si": 0.0, "Hf": 0.83, "Gd": 0.0}, "threshold_shift_V": -0.45, "largest_force_left_eV_per_angstrom": 0.925, "dopants": {"Gd": {"effective_coordination_number": 5.59, "oxygen_bond_angstrom": 2.3, "share_of_its_oxygens_on_Si": 0.45, "share_of_its_oxygens_on_Hf": 0.52}}, "Si_O_Si_bridges": 41, "oxygens_on_one_Si": 14, "O_O_bonds": 0}, "structure_from_the_learned_potentials": {"cell_angstrom": [10.5, 10.5, 31.0], "elements": "O O O Si O O Si Si O O O O O O Si O O Si Si O O O Si O O Si Si Si Si O O O Si Si O O O O O O O O O Si O Si O O O O O O Si Si Si O Si O Si O Si O O Si O Si Si O O O O O O O Hf Hf O O O Hf O O O Hf O Hf Hf O O O O Hf O Hf O O Hf O Hf O Hf O O Hf O Hf O O O O O O Hf O O O O Hf Hf Hf O O O O O Hf O Hf O O O Hf Hf Hf O O Hf O Hf O O O O O O O Gd Gd O Gd O Gd Gd O O O Gd O Gd O O O Gd O Gd Gd O O O O Gd O O Gd", "tags": "010101000100110001111001111100000010100001110011001100111000000011110011212111122111122221111111211112222122122221112211222111121211211221221121111111111111111111111111111111", "positions_angstrom": [[1.491, 1.993, 8.983], [1.872, 4.064, 10.529], [9.067, 2.102, 5.477], [4.924, 10.25, 14.9], [9.126, 8.83, 7.635], [4.693, 8.635, 14.783], [10.117, 4.784, 8.359], [3.852, 3.66, 6.646], [1.049, 8.034, 7.702], [5.029, 8.488, 10.364], [8.272, 7.332, 5.634], [5.706, 0.946, 8.204], [7.265, 1.986, 10.102], [0.184, 10.224, 9.079], [5.2, 6.271, 7.261], [8.322, 10.027, 5.44], [3.523, 3.583, 8.206], [0.633, 0.999, 9.968], [4.755, 7.658, 16.097], [0.986, 6.208, 11.739], [6.897, 8.87, 12.201], [2.605, 4.09, 5.734], [10.39, 8.672, 8.637], [1.511, 0.626, 11.233], [8.735, 9.201, 14.099], [8.392, 1.91, 11.333], [6.074, 9.554, 10.946], [0.559, 4.722, 11.208], [1.323, 4.971, 6.108], [8.034, 4.657, 5.831], [4.728, 7.453, 6.255], [4.507, 6.543, 8.708], [7.152, 0.854, 8.955], [3.943, 8.838, 6.551], [2.568, 7.754, 10.304], [4.949, 4.838, 6.556], [9.987, 4.799, 9.965], [9.481, 3.463, 7.655], [6.614, 1.457, 5.758], [8.233, 0.871, 7.736], [0.058, 4.29, 5.369], [7.157, 9.946, 9.772], [5.918, 4.61, 13.751], [3.89, 7.907, 9.384], [1.112, 4.947, 7.736], [1.286, 8.006, 6.089], [9.804, 1.824, 10.571], [3.883, 2.557, 10.512], [4.82, 10.1, 6.124], [6.773, 6.34, 7.522], [10.4, 4.18, 12.604], [10.426, 7.872, 10.051], [9.26, 3.594, 6.038], [5.319, 1.043, 6.614], [2.697, 3.029, 9.526], [6.212, 7.815, 16.827], [4.706, 4.657, 14.81], [9.29, 6.03, 7.72], [9.034, 8.709, 6.01], [0.013, 8.662, 5.361], [8.076, 6.075, 6.638], [2.578, 8.879, 5.7], [1.52, 6.485, 5.612], [8.101, 0.973, 6.113], [5.416, 0.369, 11.58], [1.166, 7.708, 11.13], [7.627, 9.909, 13.208], [8.248, 0.627, 12.344], [3.565, 8.89, 8.13], [4.25, 2.17, 6.218], [3.325, 4.215, 14.1], [7.703, 3.091, 12.183], [7.078, 5.322, 24.933], [2.487, 3.623, 21.706], [4.366, 5.559, 25.033], [4.864, 9.157, 21.284], [6.53, 10.402, 21.464], [0.237, 7.577, 21.596], [1.708, 9.726, 18.344], [4.483, 1.657, 25.072], [8.39, 0.208, 25.075], [1.063, 8.598, 12.477], [10.196, 3.51, 20.839], [8.824, 7.462, 21.505], [0.802, 6.126, 15.824], [7.148, 7.25, 24.246], [1.584, 3.515, 23.463], [5.444, 7.272, 25.466], [0.164, 3.44, 25.052], [7.218, 3.984, 21.655], [2.024, 4.598, 19.333], [10.233, 1.343, 21.068], [9.741, 9.968, 20.107], [0.465, 10.119, 16.721], [8.67, 1.188, 22.671], [1.179, 1.519, 16.988], [9.74, 9.03, 24.868], [9.218, 5.79, 20.462], [3.257, 2.249, 20.334], [7.805, 8.23, 19.939], [7.698, 10.336, 19.753], [8.207, 8.008, 25.639], [8.493, 6.132, 23.102], [9.356, 5.059, 24.626], [5.873, 1.906, 23.639], [1.182, 8.835, 20.151], [2.897, 2.066, 23.99], [5.076, 5.346, 23.218], [4.031, 0.453, 20.405], [2.512, 4.972, 24.47], [3.161, 10.449, 25.232], [8.665, 8.963, 23.157], [6.568, 3.828, 23.484], [7.509, 5.841, 18.396], [3.594, 9.494, 22.882], [1.314, 1.803, 19.786], [10.439, 6.719, 25.112], [4.356, 8.886, 24.702], [1.133, 3.09, 18.214], [6.189, 7.205, 18.935], [4.813, 3.607, 25.547], [5.674, 10.467, 25.192], [8.201, 3.246, 24.531], [4.552, 0.166, 16.456], [9.788, 3.834, 18.09], [8.337, 3.921, 20.002], [2.329, 6.314, 21.883], [9.568, 1.751, 24.409], [1.3, 9.543, 15.081], [0.388, 0.302, 25.02], [3.193, 8.644, 20.088], [3.784, 10.036, 18.462], [7.01, 0.066, 23.566], [0.749, 5.432, 20.78], [5.522, 7.226, 20.944], [3.059, 7.3, 24.928], [1.87, 0.17, 23.499], [2.179, 4.002, 16.72], [1.476, 6.777, 23.721], [5.981, 8.721, 23.299], [0.572, 1.813, 22.947], [0.276, 5.104, 23.006], [1.018, 8.746, 23.835], [9.745, 8.382, 16.689], [3.992, 0.724, 14.016], [3.592, 1.996, 18.288], [5.142, 3.845, 18.167], [4.142, 5.467, 21.086], [5.548, 9.267, 19.154], [10.476, 7.804, 14.418], [4.463, 6.109, 15.642], [7.867, 9.361, 16.221], [3.17, 2.078, 15.878], [8.582, 1.745, 19.91], [6.536, 10.443, 14.45], [4.978, 3.52, 15.977], [9.155, 5.794, 16.773], [9.307, 0.536, 16.15], [1.198, 4.157, 14.497], [0.999, 6.953, 19.218], [1.293, 10.356, 21.578], [8.739, 6.459, 14.718], [8.139, 4.656, 13.686], [4.562, 5.913, 18.755], [2.328, 6.208, 17.616], [1.874, 0.218, 13.232], [1.57, 2.059, 14.345], [4.741, 3.534, 20.292], [7.406, 0.249, 17.868], [8.764, 3.856, 15.563], [8.431, 2.269, 17.093], [7.092, 3.234, 18.486], [3.628, 8.1, 17.188], [5.354, 2.413, 11.908]]}, "structure_after_r2SCAN": {"cell_angstrom": [10.5, 10.5, 31.0], "elements": "O O O Si O O Si Si O O O O O O Si O O Si Si O O O Si O O Si Si Si Si O O O Si Si O O O O O O O O O Si O Si O O O O O O Si Si Si O Si O Si O Si O O Si O Si Si O O O O O O O Hf Hf O O O Hf O O O Hf O Hf Hf O O O O Hf O Hf O O Hf O Hf O Hf O O Hf O Hf O O O O O O Hf O O O O Hf Hf Hf O O O O O Hf O Hf O O O Hf Hf Hf O O Hf O Hf O O O O O O O Gd Gd O Gd O Gd Gd O O O Gd O Gd O O O Gd O Gd Gd O O O O Gd O O Gd", "tags": "010101000100110001111001111100000010100001110011001100111000000011110011212111122111122221111111211112222122122221112211222111121211211221221121111111111111111111111111111111", "positions_angstrom": [[1.491, 1.993, 8.983], [2.028, 4.058, 10.477], [9.067, 2.102, 5.477], [5.633, 9.434, 14.702], [9.126, 8.83, 7.635], [5.407, 7.82, 14.516], [10.117, 4.784, 8.359], [3.852, 3.66, 6.646], [1.049, 8.034, 7.702], [4.807, 8.539, 10.437], [8.272, 7.332, 5.634], [5.706, 0.946, 8.204], [7.454, 1.836, 10.198], [0.275, 10.164, 9.117], [5.2, 6.271, 7.261], [8.322, 10.027, 5.44], [3.523, 3.583, 8.206], [0.814, 0.902, 10.009], [5.407, 6.795, 15.772], [0.916, 6.088, 11.714], [6.974, 8.516, 11.866], [2.605, 4.09, 5.734], [10.39, 8.672, 8.637], [1.812, 0.506, 11.169], [9.117, 8.152, 13.455], [8.612, 1.443, 11.394], [6.091, 9.446, 10.847], [0.672, 4.566, 11.139], [1.323, 4.971, 6.108], [8.034, 4.657, 5.831], [4.728, 7.453, 6.255], [4.507, 6.543, 8.708], [7.152, 0.854, 8.955], [3.943, 8.838, 6.551], [2.477, 7.473, 10.101], [4.949, 4.838, 6.556], [10.044, 4.696, 9.966], [9.481, 3.463, 7.655], [6.614, 1.457, 5.758], [8.233, 0.871, 7.736], [0.058, 4.29, 5.369], [7.082, 9.85, 9.606], [6.388, 4.237, 13.385], [3.835, 7.867, 9.348], [1.112, 4.947, 7.736], [1.286, 8.006, 6.089], [10.005, 1.674, 10.654], [3.986, 2.452, 10.443], [4.82, 10.1, 6.124], [6.773, 6.34, 7.522], [10.69, 3.901, 12.529], [10.346, 7.779, 9.996], [9.26, 3.594, 6.038], [5.319, 1.043, 6.614], [2.78, 2.946, 9.507], [6.884, 6.72, 16.443], [5.226, 3.966, 14.444], [9.29, 6.03, 7.72], [9.034, 8.709, 6.01], [0.013, 8.662, 5.361], [8.076, 6.075, 6.638], [2.578, 8.879, 5.7], [1.52, 6.485, 5.612], [8.101, 0.973, 6.113], [5.576, 0.278, 11.564], [1.13, 7.541, 10.972], [8.073, 9.177, 12.847], [8.634, -0.023, 12.044], [3.565, 8.89, 8.13], [4.25, 2.17, 6.218], [3.993, 3.192, 13.661], [8.033, 2.437, 12.465], [8.044, 4.282, 24.469], [3.623, 2.59, 21.344], [5.332, 4.52, 24.569], [5.78, 8.193, 20.832], [7.478, 9.353, 21.014], [1.064, 6.562, 21.099], [2.518, 8.891, 17.947], [5.448, 0.617, 24.608], [9.356, -0.832, 24.611], [1.314, 8.414, 12.291], [11.228, 2.542, 20.206], [9.66, 6.47, 21.014], [1.577, 5.345, 15.423], [8.113, 6.21, 23.783], [2.549, 2.476, 23.0], [6.41, 6.232, 25.002], [1.129, 2.4, 24.588], [8.202, 2.913, 21.223], [2.93, 3.72, 19.054], [11.164, 0.262, 20.662], [10.64, 8.944, 19.663], [1.147, 9.242, 16.35], [9.646, 0.129, 22.232], [1.255, 0.699, 16.955], [10.706, 7.99, 24.404], [10.012, 4.79, 20.017], [4.254, 1.292, 19.882], [8.718, 7.196, 19.362], [8.634, 9.336, 19.271], [9.172, 6.968, 25.176], [9.459, 5.092, 22.638], [10.322, 4.019, 24.163], [6.839, 0.866, 23.176], [2.017, 7.849, 19.674], [3.862, 1.026, 23.527], [6.042, 4.307, 22.754], [4.977, -0.511, 19.962], [3.477, 3.932, 24.006], [4.126, 9.409, 24.768], [9.631, 7.923, 22.694], [7.534, 2.788, 23.021], [8.094, 4.656, 18.098], [4.548, 8.49, 22.432], [2.3, 0.792, 19.548], [11.405, 5.679, 24.649], [5.321, 7.846, 24.238], [1.833, 2.195, 18.14], [6.971, 6.26, 18.538], [5.779, 2.567, 25.083], [6.64, 9.427, 24.729], [9.167, 2.207, 24.067], [5.364, -0.709, 16.278], [10.618, 3.151, 17.812], [9.244, 2.855, 19.501], [3.175, 5.353, 21.406], [10.533, 0.711, 23.946], [2.173, 8.63, 14.829], [1.354, -0.738, 24.556], [4.024, 7.67, 19.677], [4.576, 9.034, 18.081], [7.976, -0.973, 23.103], [1.542, 4.534, 20.355], [6.41, 6.272, 20.518], [4.025, 6.26, 24.464], [2.835, -0.87, 23.035], [2.713, 3.067, 16.451], [2.441, 5.737, 23.257], [6.946, 7.681, 22.835], [1.536, 0.798, 22.478], [1.227, 4.046, 22.52], [1.983, 7.706, 23.372], [10.6, 7.536, 16.506], [4.612, -0.115, 13.939], [4.222, 1.16, 17.873], [6.345, 3.057, 17.698], [5.002, 4.448, 20.632], [6.42, 8.296, 18.727], [11.197, 7.03, 14.074], [4.802, 5.331, 15.298], [8.603, 8.221, 15.715], [3.94, 1.332, 15.638], [9.503, 0.717, 19.586], [7.203, 9.658, 14.239], [5.679, 2.847, 15.564], [10.172, 5.165, 16.799], [10.077, -0.57, 15.323], [1.608, 3.309, 14.343], [1.658, 5.996, 18.678], [2.143, 9.255, 21.169], [9.309, 5.895, 14.902], [8.673, 4.132, 13.708], [5.354, 5.013, 18.336], [3.177, 5.202, 17.254], [2.537, -0.404, 12.964], [2.149, 1.204, 14.31], [5.754, 2.559, 19.732], [8.478, -0.801, 17.404], [9.912, 3.147, 15.212], [9.633, 1.263, 16.513], [8.155, 2.064, 17.96], [4.368, 7.26, 16.918], [5.54, 2.385, 11.846]]}, "run_times": ["melt and quench of 2 cells with the learned potential PET-MAD, 64 runs (174 atoms): 2,160 to 6,438 s each on 4 vCPUs (AMD EPYC, Intel Xeon).", "r²SCAN relaxation in VASP, 128 runs (174 atoms): 1,332 to 7,507 s each on 16 vCPUs (AMD EPYC, Intel Xeon).", "HSE06 single point in VASP, 4 runs (174 atoms): 1,498 to 1,744 s each on 16 vCPUs (AMD EPYC)."]}